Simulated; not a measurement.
{"formula": "Sr2Au2Sn", "space_group": "Immm", "property": "plasma frequency and Fermi velocity", "method": {"name": "r²SCAN", "program": "The DFT code and BoltzTraP2 26.3.1", "known_error": "In our tests on 28 metals, its plasma frequencies missed the measured ones by 13% in the median and were mostly too high, most of all in the magnets Fe and FeSn, at 1.7 and 2.6 times the measured."}, "notes": ["BoltzTraP2 interpolated the bands from 1718 irreducible k-points. The sums over the Fermi surface are at 300 K, without spin–orbit coupling. The plasma frequency is Drude's, unscreened. All electrons are taken to have one mean free path λ, which isn't calculated. Correlations that make electrons heavier are left out."], "structure": {"cell": {"a": 4.65, "b": 6.484, "c": 9.106}, "sites": [["Sr", "4i", 0, 0, 0.2949], ["Au", "4g", 0, 0.2833, 0], ["Sn", "2b", 0, 0.5, 0.5]], "relaxed_in": "r²SCAN", "starting_structure": "a calculated one from the Alexandria database"}, "values": {"plasma_frequency_eV": 3.65, "rms_fermi_velocity_1e5_m_per_s": 7.4, "resistivity_times_mean_free_path_1e-16_ohm_m2": 29.5, "lowest_plasma_frequency_eV": 1.88, "highest_plasma_frequency_eV": 4.5, "resistivity_times_mean_free_path_along_best_axis_1e-16_ohm_m2": 22.7, "resistivity_times_mean_free_path_along_worst_axis_1e-16_ohm_m2": 73.6}, "ground_state": {"method": "r²SCAN", "program": "dft", "energy_above_hull_meV_per_atom": 14, "magnetic_order": "none"}, "notes_on_the_results": {"notes": ["The plasma frequency is 4.50 eV along b, 4.02 along a and 1.88 along c, with a root mean square of 3.65. On their own k-mesh, these sums have 0.25 states per eV and atom at the Fermi level.", "The resistivity times λ is 22.7 × 10⁻¹⁶ Ω m² along a, 22.7 along b and 73.6 along c, with a harmonic mean of 29.5."]}, "run_times": {"this_property": ["r²SCAN single point with band energies, 2 runs (5 atoms, 360 k-points): 17 s (bands at 102 k-points) and 28 s (bands at 250 k-points) on 4 vCPUs (AMD EPYC).", "r²SCAN single point with band energies, 5 runs (5 atoms, 360 k-points): from 10 s (bands at 320 k-points) to 23 s (bands at 1,718 k-points) on 16 vCPUs (AMD EPYC), summing to 73 s.", "BoltzTraP2, band interpolation and Boltzmann transport, 4 runs (5 atoms): from 8 s (3 bands, 250 irreducible k-points) to 20 s (4 bands, 1,718 irreducible k-points) on 4 vCPUs (AMD EPYC), summing to 49 s.", "Together these used 26 vCPU-minutes."]}}